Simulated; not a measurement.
{"formula": "NdCrS3", "space_group": "Pnma", "property": "lattice thermal conductivity", "of": {"temperature_K": 300}, "method": {"name": "the phonons' Boltzmann equation with three-phonon, four-phonon and isotope scattering but none by spins, and wave-like tunnelling between branches, on forces from r²SCAN", "program": "Our DFT code, phono3py 4.13 and FourPhonon 1.3, with our own scripts for the force constants", "known_error": "In our test of r²SCAN near 300 K on 44 crystals that are bonded in three dimensions, it lay typically 13% above single crystals' measured values and 50% above polycrystals', and one in ten was off by a factor of 2. None of those was a metal or a magnet, or held hydrogen."}, "notes": ["The conductivity is a mean over directions, for the perfect lattice as it is at 0 K, whether or not that survives to this temperature.", "The force constants were fitted to the forces in 70 randomly displaced supercells, with Born charges found by perturbation theory in our DFT code with PBEsol+U, on the crystal as relaxed in that, with a U of 2.8 eV on Cr.", "The forces are those of the antiferromagnetic state that was calculated, at 0 K. Heat that the spins carry is left out, and so is their scattering of phonons. That scattering would lower the lattice's part, above all where the spins are disordered. In our test at 300 K, MnF₂, MnO and MnTe, and NiO and Fe₂O₃ with a U, came out at 0.7 to 1.4 times their measured conductivities, but Cr₂O₃ at 3.4 times.", "The strongest bonds set the cubic forces' share, which says little of a loosely held atom.", "The carriers' medians are weighted by the heat that each mode carries, and that of the free path needn't be the product of the other two. These medians follow whichever modes still carry the heat, so more scattering can raise them.", "The carriers' speed along a direction is only its part that way, and the figures that name no direction are of the mean.", "Branches are counted from the lowest at each wavevector.", "The phonons' mesh has 273 wavevectors, and a listed mode's share of the heat is that of all its equivalent wavevectors together. The modes nearest Γ also stand for the longer waves that the mesh misses, so their shares, and those of the lowest frequencies, depend on the mesh.", "Tunnelling between branches is in the conductivity, and is left out of the shares of the heat and of the medians.", "The 4f levels of Nd, which scatter phonons and hold heat in a real crystal, are left out.", "An element's sites are numbered in the order in which the structure lists them.", "The heat capacity and the diffusivity too are the vibrations' alone.", "Wavevectors q are in the reciprocal axes of the conventional cell.", "Our tests of these vibrations against measurement had no crystal with a partly filled 4f shell in the core.", "The remaining notes are on the crystal's structure and ground state.", "The measured crystal that matches it was made under high pressure, and may be only metastable at normal pressure.", "Nd is calculated as trivalent, with its 4f electrons held in the core, so their moment and levels are left out. Its PAW file is pslibrary's, regenerated with an added f projector that was set by agreement with VASP.", "r²SCAN can choose the wrong magnetic order, or give one to a crystal that really has none."], "caution": "The crystal's structure or ground state is in some doubt; see the notes after the results.", "structure": {"cell": {"a": 7.729, "b": 3.777, "c": 13.154}, "sites": [["Nd", "4c", 0.0907, 0.25, 0.171], ["Cr", "4c", 0.3452, 0.25, 0.9484], ["S", "4c", 0.1955, 0.25, 0.7899], ["S", "4c", 0.3374, 0.25, 0.5047], ["S", "4c", 0.4831, 0.25, 0.1097]], "relaxed_in": "r²SCAN", "starting_structure": "a measured one from the Crystallography Open Database"}, "values": {"conductivity_W_per_m_K": 4.9, "conductivity_by_axis_W_per_m_K": {"a": 3.2, "b": 7.7, "c": 3.8}, "isotopically_pure_conductivity_W_per_m_K": 5.0, "conductivity_in_100_nm_grains_W_per_m_K": 3.3, "conductivity_by_axis_within_one_100_nm_grain_W_per_m_K": {"a": 2.1, "b": 5.6, "c": 2.3}, "frequency_below_which_heat_is_carried_in_100_nm_grains_cm-1": {"50%": 84, "90%": 209}, "percent_of_heat_by_the_lowest_three_branches_in_100_nm_grains": 37, "lattice_thermal_diffusivity_mm2_per_s": 2.5, "isochoric_heat_capacity_MJ_per_m3_K": 1.95, "heat_carriers": {"median_free_path_nm": 37, "median_speed_km_per_s": 2.8, "median_lifetime_ps": 11, "percent_of_heat_capacity_that_carries_half_the_heat": 0.89}, "heat_carriers_along_the_best_direction": {"median_speed_km_per_s": 2.0, "median_lifetime_ps": 7.0, "percent_of_heat_capacity_that_carries_half_the_heat": 1.7}, "heat_carriers_along_the_worst_direction": {"median_speed_km_per_s": 2.1, "median_lifetime_ps": 15, "percent_of_heat_capacity_that_carries_half_the_heat": 0.32}, "frequency_below_which_heat_is_carried_cm-1": {"50%": 61, "90%": 180}, "percent_of_heat_by_frequency_cm-1": {"0 to 50": 37, "50 to 100": 32, "100 to 150": 16, "150 to 200": 8, "200 to 250": 2, "250 to 300": 3, "over 300": 2}, "percent_of_heat_by_branch": {"1": 17, "2": 17, "3": 17, "4": 5, "5": 10, "6": 1, "7 to 60": 33}, "modes_that_carry_the_most_heat": [{"branch": 3, "at": "q = (0, 1/13, 0)", "equivalent_wavevectors": 2, "frequency_cm-1": 40, "speed_km_per_s": 5.8, "lifetime_ps": 53, "percent_of_heat": 5.1}, {"branch": 3, "at": "q = (0, 0, 1/3)", "equivalent_wavevectors": 2, "frequency_cm-1": 49, "speed_km_per_s": 5.5, "lifetime_ps": 26, "percent_of_heat": 3.2}, {"branch": 3, "at": "q = (1/7, 0, 0)", "equivalent_wavevectors": 2, "frequency_cm-1": 31, "speed_km_per_s": 4.9, "lifetime_ps": 44, "percent_of_heat": 2.7}, {"branch": 3, "at": "q = (1/7, 1/13, 0)", "equivalent_wavevectors": 4, "frequency_cm-1": 53, "speed_km_per_s": 5.4, "lifetime_ps": 18, "percent_of_heat": 2.5}, {"branch": 5, "at": "q = (1/7, 0, 1/3)", "equivalent_wavevectors": 4, "frequency_cm-1": 59, "speed_km_per_s": 5.2, "lifetime_ps": 15, "percent_of_heat": 2.4}, {"branch": 2, "at": "q = (1/7, 1/13, 1/3)", "equivalent_wavevectors": 8, "frequency_cm-1": 43, "speed_km_per_s": 3.3, "lifetime_ps": 22, "percent_of_heat": 2.4}, {"branch": 1, "at": "q = (1/7, 1/13, 0)", "equivalent_wavevectors": 4, "frequency_cm-1": 28, "speed_km_per_s": 3.0, "lifetime_ps": 52, "percent_of_heat": 2.3}, {"branch": 5, "at": "q = (0, 1/13, 1/3)", "equivalent_wavevectors": 4, "frequency_cm-1": 62, "speed_km_per_s": 5.2, "lifetime_ps": 14, "percent_of_heat": 2.2}], "heat_capacity_weighted_anharmonic_linewidth_percent_of_frequency": 1.0, "cubic_forces_at_classical_thermal_displacements_percent_of_harmonic": 15, "four_phonon_percent_of_heat_carrying_phonons_scattering": 5, "tunnelling_percent_of_conductivity": 4}, "ground_state": {"method": "r²SCAN", "program": "our DFT code", "energy_above_hull_meV_per_atom": 0, "magnetic_order_without_4f_moments": "antiferromagnetic"}, "notes_on_the_results": {"notes": ["The conductivity would be 5% higher without four-phonon scattering, and unchanged in the relaxation-time approximation.", "Our own correction for the longest sound waves, which phono3py's mesh samples poorly, gives 15% of the conductivity.", "The grains' walls are taken to scatter every phonon. The conductivity in grains includes 0.20 W/(m K) of tunnelling, which was calculated again with the walls' scattering added to the modes' widths. The values by axis within one grain include tunnelling.", "Tunnelling isn't calculated again for the mean values without four-phonon scattering and with one isotope of each element, but is held at 0.20 W/(m K).", "By the fitted force constants, the lowest optical mode at Γ is 66 cm⁻¹, moving the atoms mostly along a, with 90% of its kinetic energy on Nd; and the lowest mode of the waves that double the cell, at q = (0, 0, 1/2), is 40 cm⁻¹, moving the atoms mostly along a, with 57% of its kinetic energy on Nd, 28% on S (10% on S1) and 15% on Cr. Under 40 cm⁻¹ the fit can be off by tens of cm⁻¹, and can hide a weak instability. A mode can be low because its atoms are heavy, so these shares needn't show which atom is held most loosely.", "A separate calculation of its harmonic spectrum, by frozen waves, found no imaginary mode at its own wavevectors.", "The remaining notes are on the crystal's structure and ground state.", "Against the structure on which the magnetic orders were first compared, the lowest one's relaxation strains the crystal by up to 1.1% and shifts atoms by up to 0.05 Å.", "Without a U, the gap in r²SCAN of a compound with moments on an open d shell can be several times too narrow."]}, "run_times": {"this_property": ["Drawing of randomly displaced supercells: 2 s on 4 vCPUs (AMD EPYC).", "Our DFT code, r²SCAN single point, 74 runs (spin-polarised): from 21 s (60 atoms, 2×2×2 k-mesh) to 1.7 min (100 atoms, 12 k-points) on 16 vCPUs, summing to 68 min.", "Our DFT code, PBEsol+U single point, 12 runs (20 atoms, spin-polarised): from 15 s (16 k-points, light settings) to 44 s (24 k-points) on 4 vCPUs (AMD EPYC), summing to 5.8 min.", "Our DFT code, PBEsol+U single point, 2 runs (20 atoms, spin-polarised): 36 s (128 k-points) and 37 s (112 k-points) on 16 vCPUs (AMD EPYC).", "Our DFT code, PBEsol+U search for the lowest filling of the orbitals, 2 runs (20 atoms, 8 k-points, spin-polarised, light settings): 11 s each on 4 vCPUs (AMD EPYC).", "Our DFT code, PBEsol+U relaxation (20 atoms, 60 k-points, spin-polarised, 7 steps): 3.2 min on 16 vCPUs (AMD EPYC).", "Our DFT code, PBEsol+U single point with band energies, 2 runs (20 atoms, 112 k-points, spin-polarised): 36 s (bands at 4 k-points) and 75 s (bands at 96 k-points) on 16 vCPUs (AMD EPYC).", "Our DFT code, PBEsol+U DFPT permittivity and Born charges with their ground state (20 atoms, 112 k-points, 1,080-point k-mesh for the field's response in a reduced basis, spin-polarised): 9.6 min on 32 vCPUs (AMD EPYC).", "phono3py and FourPhonon, phonon Boltzmann transport with three-phonon scattering and randomly sampled four-phonon processes, after a fit of force constants to given forces (20 atoms, 273 three-phonon q-points): 6.2 min on 16 vCPUs (AMD EPYC).", "Together these used 27 vCPU-hours."]}}